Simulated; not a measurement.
{"material": "Bi(0001) on TiSi₂(010) (C49 structure)", "family": "metal films on silicides and a germanide", "design": {"metal": "Bi(0001)", "substrate": "C49-TiSi2(010)"}, "interface": "Bi(0001) on TiSi₂(010) (C49 structure)", "metal_structure": "α-arsenic", "model": "A clean film on a clean face, at 0 K. It is strained to a common cell with at least six of its atoms to a layer, and never to a smaller one or a multiple of that, even where the two lattices match, so it usually meets the face at many different sites. The work of adhesion is the work to part them, or twice the metal's surface energy if that is less. The contact angle follows from it by the Young–Dupré equation.", "method": "r²SCAN+rVV10 with PAW at 450 eV, in the DFT code. The learned potential PET-MAD searched for the face's reconstruction and the film's placing, and DFT relaxed the lowest that it found, with the ceramic's lower half held and the film's outer layers rigid. There is no dipole correction. Each material's crystal and surface energy, and an insulator's band edges, were calculated once beforehand, and aren't among this design's timed runs.", "check_against_measurements": {"summary": "No measurement of wetting was found for these crystals, so the values are unchecked. On insulating oxides and halides, the same method's changes were 0.73 J/m² off, against 0.84 for predicting none.", "properties": {}}, "known_limit": "The work to part is the strained film's, while the metal's surface energy is the unstrained one. The contact angle, the cap on the work of adhesion and any interface energy therefore mix the two, and may be biased where the strain changes the film's area by over 5%, as it does in this cell. The size of that bias wasn't calculated.", "warnings": ["To fit the cell, the film is strained by over 7% in one direction, far more than a thick film would hold. The work to part is that strained film's, while the metal's surface energy, which sets the contact angle and caps the work of adhesion, is the unstrained one.", "There is no spin–orbit coupling, which weakens the bonds of metallic bismuth, and lowers the conduction edge of a compound of lead or bismuth."], "work_of_adhesion_J_per_m2": 0.62, "work_to_part_J_per_m2": 0.83, "work_to_part_before_sides_relax_J_per_m2": 0.91, "work_to_part_by_PET_MAD_J_per_m2": 0.52, "given_back_as_sides_relax_J_per_m2": {"film": 0.06, "ceramic": 0.02}, "contact_angle_degrees": 0, "metal_surface_energy_J_per_m2": 0.31, "ceramic_surface_energy_mean_of_both_faces_J_per_m2": 2.02, "first_layer_above_highest_ceramic_atom_angstrom": 2.3, "first_layer_to_nearest_ceramic_atom": {"Bi–Si": {"least_angstrom": 2.81, "mean_angstrom": 3.2, "film_atoms": 7, "film_atoms_near_the_least": 3, "near_means_within_angstrom": 0.35}, "Bi–Ti": {"least_angstrom": 3.01, "mean_angstrom": 3.11, "film_atoms": 7, "film_atoms_near_the_least": 7, "near_means_within_angstrom": 0.35}}, "in_the_top_angstrom_of_a_cell_of_the_bare_face": "1 Si and 1 Ti", "area_angstrom2": 112.9, "film_principal_strains": [0.0122, -0.0997], "angle_as_laid_between_film_shortest_in_plane_bond_and_face_shortest_repeat_degrees": 0.0, "k_mesh": [3, 2, 1], "crystals": ["TiSi₂ is indexed in Cmcm, with a = 3.521 Å, b = 13.469 Å, c = 3.562 Å, as DFT relaxed it. It started from the Materials Project's entry mp-1077503, which PET-MAD relaxed first.", "Bi is indexed in R-3m, with a = 4.521 Å, c = 12.034 Å, as DFT relaxed it. It started from the Crystallography Open Database's entry 9009658, which PET-MAD relaxed first."], "structure_relaxed_by_PET_MAD": {"cell_angstrom": [[-7.043, 3.562, 0.0], [-3.521, -14.25, 0.0], [0.0, 0.0, 35.413]], "elements": ["Si", "Si", "Si", "Si", "Si", "Si", "Si", "Si", "Si", "Ti", "Ti", "Ti", "Ti", "Ti", "Ti", "Ti", "Ti", "Ti", "Si", "Si", "Si", "Si", "Si", "Si", "Si", "Si", "Si", "Si", "Si", "Si", "Si", "Si", "Si", "Si", "Si", "Si", "Ti", "Ti", "Ti", "Ti", "Ti", "Ti", "Ti", "Ti", "Ti", "Si", "Si", "Si", "Si", "Si", "Si", "Si", "Si", "Si", "Si", "Si", "Si", "Si", "Si", "Si", "Si", "Si", "Si", "Ti", "Ti", "Ti", "Ti", "Ti", "Ti", "Ti", "Ti", "Ti", "Si", "Si", "Si", "Si", "Si", "Si", "Si", "Si", "Si", "Si", "Si", "Si", "Si", "Si", "Si", "Si", "Si", "Si", "Ti", "Ti", "Ti", "Ti", "Ti", "Ti", "Ti", "Ti", "Ti", "Si", "Si", "Si", "Si", "Si", "Si", "Si", "Si", "Si", "Bi", "Bi", "Bi", "Bi", "Bi", "Bi", "Bi", "Bi", "Bi", "Bi", "Bi", "Bi", "Bi", "Bi", "Bi", "Bi", "Bi", "Bi", "Bi", "Bi", "Bi", "Bi", "Bi", "Bi", "Bi", "Bi", "Bi", "Bi", "Bi", "Bi", "Bi", "Bi", "Bi", "Bi", "Bi", "Bi", "Bi", "Bi", "Bi", "Bi", "Bi", "Bi"], "positions_angstrom": [[-7.048, -9.802, 5.5], [-7.048, -6.239, 5.5], [-7.048, -2.677, 5.5], [-7.048, 0.886, 5.5], [-3.527, -9.802, 5.5], [-3.527, -6.239, 5.5], [-3.527, -2.677, 5.5], [-3.527, 0.886, 5.5], [-3.527, -13.364, 5.5], [-5.286, -8.02, 5.985], [-5.286, -4.457, 5.985], [-5.286, -0.895, 5.985], [-5.286, 2.667, 5.985], [-8.808, -4.457, 5.985], [-1.765, -4.457, 5.985], [-1.765, -0.895, 5.985], [-5.286, -11.582, 5.985], [-8.808, -8.02, 5.985], [-5.285, -9.799, 7.952], [-5.285, -6.236, 7.952], [-5.285, -2.674, 7.952], [-5.285, 0.888, 7.952], [-8.806, -6.236, 7.952], [-1.764, -6.236, 7.952], [-1.764, -2.674, 7.952], [-1.764, 0.888, 7.952], [-8.806, -9.799, 7.952], [-7.046, -8.017, 7.958], [-7.046, -4.455, 7.958], [-7.046, -0.893, 7.958], [-7.046, 2.67, 7.958], [-3.524, -8.017, 7.958], [-3.524, -4.455, 7.958], [-3.524, -0.893, 7.958], [-7.046, -11.58, 7.958], [-3.524, -11.58, 7.958], [-7.044, -9.797, 9.954], [-7.044, -6.235, 9.954], [-7.044, -2.673, 9.954], [-7.044, 0.89, 9.954], [-3.522, -9.797, 9.954], [-3.522, -6.235, 9.954], [-3.522, -2.673, 9.954], [-3.522, 0.89, 9.954], [-3.522, -13.36, 9.954], [-5.282, -8.015, 10.545], [-5.282, -4.453, 10.545], [-5.282, -0.891, 10.545], [-5.282, 2.672, 10.545], [-8.804, -4.453, 10.545], [-1.761, -4.453, 10.545], [-1.761, -0.891, 10.545], [-5.282, -11.578, 10.545], [-8.804, -8.015, 10.545], [-5.278, -9.798, 12.133], [-5.28, -6.234, 12.126], [-5.277, -2.674, 12.133], [-5.28, 0.89, 12.128], [-8.805, -6.235, 12.132], [-1.756, -6.236, 12.129], [-1.759, -2.672, 12.133], [-1.758, 0.889, 12.126], [-8.796, -9.798, 12.131], [-7.036, -8.012, 12.736], [-7.039, -4.459, 12.739], [-7.038, -0.892, 12.732], [-7.038, 2.675, 12.737], [-3.52, -8.008, 12.74], [-3.518, -4.462, 12.735], [-3.518, -0.886, 12.736], [-7.036, -11.587, 12.74], [-3.519, -11.585, 12.736], [-7.034, -9.794, 14.72], [-7.041, -6.23, 14.733], [-7.039, -2.669, 14.718], [-7.036, 0.895, 14.716], [-3.519, -9.795, 14.72], [-3.517, -6.227, 14.744], [-3.516, -2.671, 14.724], [-3.518, 0.892, 14.742], [-3.515, -13.357, 14.734], [-5.278, -8.008, 14.754], [-5.278, -4.451, 14.747], [-5.279, -0.888, 14.744], [-5.277, 2.674, 14.744], [-8.803, -4.447, 14.745], [-1.755, -4.448, 14.743], [-1.756, -0.885, 14.744], [-5.277, -11.578, 14.754], [-8.8, -8.012, 14.739], [-5.274, -9.797, 16.708], [-5.281, -6.218, 16.767], [-5.272, -2.682, 16.698], [-5.294, 0.893, 16.736], [-8.826, -6.231, 16.705], [-1.746, -6.224, 16.736], [-1.758, -2.663, 16.69], [-1.756, 0.882, 16.763], [-8.776, -9.798, 16.706], [-7.042, -7.994, 17.22], [-7.05, -4.462, 17.178], [-7.035, -0.889, 17.174], [-7.032, 2.679, 17.197], [-3.523, -7.996, 17.248], [-3.502, -4.462, 17.401], [-3.532, -0.889, 17.303], [-7.037, -11.6, 17.268], [-3.507, -11.602, 17.245], [-9.966, -6.142, 19.681], [-12.52, -2.642, 19.816], [-12.083, -9.816, 19.799], [-14.63, -6.155, 19.663], [-14.057, -13.278, 19.679], [-16.502, -9.739, 19.753], [-11.606, -16.891, 19.709], [-12.265, -7.252, 21.352], [-14.764, -3.722, 21.556], [-14.296, -10.824, 21.627], [-9.765, -10.856, 21.526], [-16.335, -14.385, 21.444], [-11.717, -14.412, 21.45], [-10.249, -3.719, 21.574], [-12.726, -4.527, 24.289], [-8.199, -4.527, 24.289], [-14.738, -8.089, 24.289], [-10.211, -8.089, 24.289], [-16.751, -11.652, 24.289], [-12.223, -11.652, 24.289], [-14.236, -15.214, 24.289], [-10.379, -5.714, 25.902], [-12.894, -2.152, 25.902], [-12.391, -9.277, 25.902], [-14.906, -5.714, 25.902], [-14.403, -12.839, 25.902], [-16.918, -9.277, 25.902], [-11.888, -16.402, 25.902], [-12.559, -6.902, 28.3], [-15.074, -3.34, 28.3], [-14.571, -10.464, 28.3], [-10.043, -10.464, 28.3], [-16.583, -14.027, 28.3], [-12.056, -14.027, 28.3], [-10.546, -3.34, 28.3], [-12.726, -4.527, 29.913], [-8.199, -4.527, 29.913], [-14.738, -8.089, 29.913], [-10.211, -8.089, 29.913], [-16.751, -11.652, 29.913], [-12.223, -11.652, 29.913], [-14.236, -15.214, 29.913]]}, "structure_relaxed_by_DFT": {"cell_angstrom": [[-7.043, 3.562, 0.0], [-3.521, -14.25, 0.0], [0.0, 0.0, 35.413]], "elements": ["Si", "Si", "Si", "Si", "Si", "Si", "Si", "Si", "Si", "Ti", "Ti", "Ti", "Ti", "Ti", "Ti", "Ti", "Ti", "Ti", "Si", "Si", "Si", "Si", "Si", "Si", "Si", "Si", "Si", "Si", "Si", "Si", "Si", "Si", "Si", "Si", "Si", "Si", "Ti", "Ti", "Ti", "Ti", "Ti", "Ti", "Ti", "Ti", "Ti", "Si", "Si", "Si", "Si", "Si", "Si", "Si", "Si", "Si", "Si", "Si", "Si", "Si", "Si", "Si", "Si", "Si", "Si", "Ti", "Ti", "Ti", "Ti", "Ti", "Ti", "Ti", "Ti", "Ti", "Si", "Si", "Si", "Si", "Si", "Si", "Si", "Si", "Si", "Si", "Si", "Si", "Si", "Si", "Si", "Si", "Si", "Si", "Ti", "Ti", "Ti", "Ti", "Ti", "Ti", "Ti", "Ti", "Ti", "Si", "Si", "Si", "Si", "Si", "Si", "Si", "Si", "Si", "Bi", "Bi", "Bi", "Bi", "Bi", "Bi", "Bi", "Bi", "Bi", "Bi", "Bi", "Bi", "Bi", "Bi", "Bi", "Bi", "Bi", "Bi", "Bi", "Bi", "Bi", "Bi", "Bi", "Bi", "Bi", "Bi", "Bi", "Bi", "Bi", "Bi", "Bi", "Bi", "Bi", "Bi", "Bi", "Bi", "Bi", "Bi", "Bi", "Bi", "Bi", "Bi"], "positions_angstrom": [[-7.048, -9.802, 5.5], [-7.048, -6.239, 5.5], [-7.048, -2.677, 5.5], [-7.048, 0.886, 5.5], [-3.527, -9.802, 5.5], [-3.527, -6.239, 5.5], [-3.527, -2.677, 5.5], [-3.527, 0.886, 5.5], [-3.527, -13.364, 5.5], [-5.286, -8.02, 5.985], [-5.286, -4.457, 5.985], [-5.286, -0.895, 5.985], [-5.286, 2.667, 5.985], [-8.808, -4.457, 5.985], [-1.765, -4.457, 5.985], [-1.765, -0.895, 5.985], [-5.286, -11.582, 5.985], [-8.808, -8.02, 5.985], [-5.285, -9.799, 7.952], [-5.285, -6.236, 7.952], [-5.285, -2.674, 7.952], [-5.285, 0.888, 7.952], [-8.806, -6.236, 7.952], [-1.764, -6.236, 7.952], [-1.764, -2.674, 7.952], [-1.764, 0.888, 7.952], [-8.806, -9.799, 7.952], [-7.046, -8.017, 7.958], [-7.046, -4.455, 7.958], [-7.046, -0.893, 7.958], [-7.046, 2.67, 7.958], [-3.524, -8.017, 7.958], [-3.524, -4.455, 7.958], [-3.524, -0.893, 7.958], [-7.046, -11.58, 7.958], [-3.524, -11.58, 7.958], [-7.044, -9.797, 9.954], [-7.044, -6.235, 9.954], [-7.044, -2.673, 9.954], [-7.044, 0.89, 9.954], [-3.522, -9.797, 9.954], [-3.522, -6.235, 9.954], [-3.522, -2.673, 9.954], [-3.522, 0.89, 9.954], [-3.522, -13.36, 9.954], [-5.282, -8.015, 10.545], [-5.282, -4.453, 10.545], [-5.282, -0.891, 10.545], [-5.282, 2.672, 10.545], [-8.804, -4.453, 10.545], [-1.761, -4.453, 10.545], [-1.761, -0.891, 10.545], [-5.282, -11.578, 10.545], [-8.804, -8.015, 10.545], [-5.285, -9.794, 12.129], [-5.286, -6.232, 12.124], [-5.282, -2.67, 12.129], [-5.286, 0.894, 12.124], [-8.808, -6.231, 12.127], [-1.76, -6.232, 12.124], [-1.765, -2.669, 12.129], [-1.761, 0.894, 12.124], [-8.805, -9.795, 12.127], [-7.048, -8.01, 12.705], [-7.043, -4.454, 12.709], [-7.046, -0.887, 12.702], [-7.045, 2.679, 12.707], [-3.523, -8.002, 12.711], [-3.525, -4.457, 12.709], [-3.524, -0.879, 12.708], [-7.044, -11.581, 12.714], [-3.525, -11.573, 12.707], [-7.05, -9.785, 14.712], [-7.046, -6.23, 14.709], [-7.046, -2.662, 14.7], [-7.045, 0.899, 14.7], [-3.526, -9.786, 14.709], [-3.527, -6.225, 14.725], [-3.525, -2.663, 14.712], [-3.524, 0.898, 14.724], [-3.53, -13.348, 14.712], [-5.288, -8.011, 14.713], [-5.288, -4.444, 14.72], [-5.287, -0.882, 14.71], [-5.288, 2.681, 14.718], [-8.805, -4.444, 14.714], [-1.763, -4.445, 14.713], [-1.764, -0.884, 14.713], [-5.287, -11.566, 14.723], [-8.812, -8.007, 14.714], [-5.288, -9.77, 16.651], [-5.301, -6.23, 16.722], [-5.28, -2.653, 16.645], [-5.303, 0.901, 16.707], [-8.831, -6.214, 16.673], [-1.74, -6.222, 16.705], [-1.769, -2.655, 16.637], [-1.761, 0.897, 16.726], [-8.804, -9.777, 16.661], [-7.062, -7.996, 17.219], [-7.039, -4.445, 17.124], [-7.049, -0.874, 17.117], [-7.046, 2.685, 17.098], [-3.528, -7.987, 17.174], [-3.523, -4.466, 17.339], [-3.528, -0.879, 17.279], [-7.053, -11.576, 17.242], [-3.531, -11.575, 17.22], [-9.923, -6.217, 19.604], [-12.53, -2.611, 19.724], [-12.106, -9.829, 19.735], [-14.539, -6.19, 19.54], [-14.053, -13.347, 19.495], [-16.452, -9.744, 19.702], [-11.668, -16.863, 19.682], [-12.213, -7.28, 21.313], [-14.75, -3.688, 21.458], [-14.306, -10.829, 21.539], [-9.745, -10.798, 21.383], [-16.376, -14.343, 21.353], [-11.706, -14.346, 21.356], [-10.308, -3.738, 21.443], [-12.692, -4.69, 23.989], [-8.165, -4.69, 23.989], [-14.705, -8.252, 23.989], [-10.177, -8.252, 23.989], [-16.717, -11.814, 23.989], [-12.189, -11.814, 23.989], [-14.202, -15.377, 23.989], [-10.345, -5.877, 25.602], [-12.86, -2.315, 25.602], [-12.357, -9.44, 25.602], [-14.872, -5.877, 25.602], [-14.369, -13.002, 25.602], [-16.884, -9.44, 25.602], [-11.854, -16.564, 25.602], [-12.525, -7.065, 28.0], [-15.04, -3.502, 28.0], [-14.537, -10.627, 28.0], [-10.009, -10.627, 28.0], [-16.549, -14.189, 28.0], [-12.022, -14.189, 28.0], [-10.512, -3.502, 28.0], [-12.692, -4.69, 29.613], [-8.165, -4.69, 29.613], [-14.705, -8.252, 29.613], [-10.177, -8.252, 29.613], [-16.717, -11.814, 29.613], [-12.189, -11.814, 29.613], [-14.202, -15.377, 29.613]]}, "work_of_adhesion_is_capped": "The calculated work to part is larger than the metal's own work of cohesion, so the work of adhesion is the latter. The work to part is the interface's, and a margin of under about 0.1 J/m² doesn't settle which would break first.", "run_times": ["search of a film's placings with PET-MAD (150 atoms): 148 s on 16 vCPUs (AMD EPYC).", "r²SCAN+rVV10 relaxation of a slab, 5 runs (42 to 150 atoms): 48 to 532 s each on 16 vCPUs (AMD EPYC, Intel Xeon)."]}